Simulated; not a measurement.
{"formula": "Nb2CAs", "space_group": "P6_3/mmc", "property": "the elastic constants, and the bulk, shear and Young's moduli", "method": {"name": "small strains, starting from the crystal as relaxed in optB88-vdW", "program": "VASP 6.6.1", "run_in": "optB88-vdW", "as_run": ["VASP strained the relaxed crystal, in optB88-vdW."], "in_general": "The cell is strained slightly along each independent direction, its atoms are relaxed, and the elastic constants are read from the stresses, in the ground state's own method and magnetic order. The moduli are Hill's means for a dense polycrystal at 0 K. They say how a perfect crystal gives at first, and nothing of when it yields or breaks. Our DFT code, VASP or ABINIT gives the forces and stresses, and our own scripts fit the constants to them. Outside our DFT code they also relax the atoms, and they correct VASP's stress for its cutoff."}, "notes": ["VASP strained the relaxed crystal, in optB88-vdW."], "structure": {"cell": {"a": 3.347, "c": 11.965}, "sites": [["Nb", "4f", "1/3", "2/3", 0.5942], ["C", "2a", 0, 0, 0], ["As", "2c", "1/3", "2/3", 0.25]], "relaxed_in": "optB88-vdW", "starting_structure": "a calculated one from the Materials Project"}, "values": {"bulk_modulus_in_GPa": 205, "shear_modulus_in_GPa": 121, "Young's_modulus_in_GPa": 302}, "notes_on_the_results": {"notes": ["Elastic constants in GPa (atoms relaxed under strains of about 2%, x along a and y in the plane of a and b): C₁₁ = 329, C₁₂ = 114, C₁₃ = 156, C₃₃ = 342, C₄₄ = 162.", "A polycrystal, by Hill's mean: bulk modulus 205 GPa, shear modulus 121 GPa, Young's modulus 302 GPa, Poisson's ratio 0.25."]}, "run_times": {"this_calculation": ["The learned potential PET-OMat, finite-difference Hessian to precondition DFT's relaxation, 4 runs (8 atoms): 11 s each on 4 vCPUs (AMD EPYC), summing to 44 s.", "VASP, optB88-vdW relaxation in a fixed cell for the elastic constants, 4 runs (8 atoms, 2,400 k-points): from 2.5 min (2 steps) to 33 min (3 steps) on 16 vCPUs, summing to 66 min.", "Together these used 18 vCPU-hours."]}}